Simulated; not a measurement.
{"formula": "C8H6Cu2I2N2", "space_group": "P2_1/c", "property": "refractive index and optical absorption", "method": {"name": "r²SCAN+rVV10 by independent particles, moved to HSE06's gap, without excitons, local fields, phonons or spin–orbit coupling", "program": "dft", "known_error": "In our tests on 54 crystals with direct gaps over 1.2 eV, it missed the refractive index measured below the gap by 3% on average, while Abbe numbers were about a quarter too high, and absorption near the edge was often only half the measured."}, "notes": ["Local fields would lower the index and the absorption most for light polarised perpendicular to its layers. In our tests on four layered semiconductors, that index less the one within the layers was 0.2 to 0.6 too high, so a large birefringence may be half the real one, and a small one many times too small or of the wrong sign. If p, d or f levels of I form a band edge, spin–orbit coupling mixes them, which can brighten a weak or forbidden transition, though not one that parity forbids, and can shrink the spread between polarisations.", "The onsets share the error of HSE06's gap. In our tests on 80 compounds of Cu or Ag, HSE06 missed the measured gap by 0.35 eV on average, and was usually too narrow.", "The remaining notes are on the crystal's structure and ground state.", "r²SCAN binds monovalent Cu in halides too weakly against divalent Cu and the metal, by 0.3 to 0.5 eV for each Cu atom in our tests against measurement. So it makes the real CuCl, CuBr and CuI unstable, and halides with less Cu too stable.", "r²SCAN+rVV10 puts Cu's and Ag's filled d levels too high, so such a compound's gap is typically 0.6 to 1.1 eV too narrow, and can close."], "caution": "Some of these results are doubtful; see the notes after them.", "values": {"refractive_index_at_long_wavelengths": 2.17, "electronic_permittivity": 4.7, "refractive_index_at_589_nm": 2.62, "refractive_index_at_589_nm_by_polarisation": {"at 14° from a": 2.22, "at 28° from c": 2.59, "along b": 3.0}, "birefringence_at_long_wavelengths": 0.26, "birefringence_at_589_nm": 0.778, "abbe_number": null, "onset_of_direct_absorption_at_1_per_μm_eV": 1.88, "onset_above_band_gap_eV": 0.08, "onset_of_direct_absorption_at_10_per_μm_eV": 2.13, "direct_absorption_at_589_nm_per_μm": 8.4, "efficiency_of_an_ideal_solar_cell_0.5_μm_thick_by_direct_absorption_percent": 24.6}, "structure": {"cell": {"a": 4.294, "b": 17.398, "c": 14.186, "beta": 104.03}, "sites": [["Cu", "4e", 0.1527, 0.0591, 0.3108], ["Cu", "4e", 0.2366, 0.6724, 0.2539], ["C", "4e", 0.0079, 0.1717, 0.7948], ["C", "4e", 0.0392, 0.0914, 0.7796], ["C", "4e", 0.228, 0.2084, 0.8711], ["C", "4e", 0.2928, 0.051, 0.8408], ["C", "4e", 0.4023, 0.5962, 0.8489], ["C", "4e", 0.43, 0.6753, 0.8347], ["C", "4e", 0.4707, 0.1673, 0.9304], ["C", "4e", 0.5039, 0.0881, 0.915], ["N", "4e", 0.1732, 0.5538, 0.7934], ["N", "4e", 0.2317, 0.7135, 0.7642], ["H", "4e", 0.2024, 0.2304, 0.381], ["H", "4e", 0.3201, 0.5096, 0.3271], ["H", "4e", 0.3003, 0.5564, 0.5385], ["H", "4e", 0.3584, 0.696, 0.5115], ["H", "4e", 0.3776, 0.2076, 0.618], ["H", "4e", 0.4239, 0.0672, 0.5939], ["I", "4e", 0.1761, 0.1294, 0.1468], ["I", "4e", 0.2376, 0.6036, 0.0863]], "relaxed_in": "r²SCAN+rVV10", "starting_structure": "a measured one from the Crystallography Open Database"}, "ground_state": {"method": "r²SCAN+rVV10", "program": "dft", "energy_above_hull_meV_per_atom": 208, "magnetic_order": "none"}, "notes_on_the_results": {"notes": ["Every transition is moved up by 0.89 eV, which makes the least direct gap 1.80 eV, as in HSE06. That is also its band gap, to within 0.02 eV.", "The transition across r²SCAN+rVV10's least direct gap, at Γ, is forbidden or nearly so: its Kane energy 2|p|²/m is under 0.01 eV. The first transition at that point whose mean Kane energy is 1 eV or more lies 2.78 eV higher.", "Some polarisation reaches 1 per μm at 1.82 eV, and at 2.02 eV all of them do, a spread of 0.20 eV. The first polarisation lies at 30° from c and the last at 34° from a, 80° apart.", "Up to 9 eV, the mean ε₂, smoothed by 0.1 eV, has 6 peaks, of which the lowest in energy and the most prominent are 2.4 at 2.2 eV, 3.4 at 4.8 eV, 4.9 at 6.1 eV and 5.0 at 8.5 eV.", "Light of 589 nm lies above the direct gap, so the index there is the real part of a complex one, which we haven't tested and which can change fast with the wavelength. The mean index doesn't rise from 656 nm to 486, where it is 2.55 and 2.19, so it has no Abbe number.", "Sunlight (AM1.5G) offers 19.8 mA/cm² above the band gap of 1.79 eV, of which a film 500 nm thick on a mirror, with no reflection at its front, absorbs 17.9. With only the radiative loss of a perfect absorber with that gap, a film's efficiency would be 24.6%.", "Spin–orbit coupling, which is left out, narrows the least direct gap by 0.11 eV, and may move the onsets by as much."]}, "run_times": {"this_property": ["HSE06 single point with band energies (80 atoms, 6 k-points, bands at 6 k-points): 85 s on 32 vCPUs (Intel Xeon).", "r²SCAN+rVV10 single point with independent-particle optics (80 atoms, 32 k-points, 465 bands, k·p interpolation between the k-points): 2.6 min on 16 vCPUs (Intel Xeon).", "r²SCAN+rVV10 single point with independent-particle optics (80 atoms, 32 k-points, 1 k-point for the optics, 100 empty bands): 2.5 min on 16 vCPUs (Intel Xeon).", "Together these used 2.1 vCPU-hours."]}}